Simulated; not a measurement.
{"formula": "LuCd", "space_group": "Pm-3m", "property": "Bader charges", "method": {"name": "r²SCAN, with Bader's analysis of the density", "program": "our DFT code", "known_error": "In our tests on over 100 crystals, our DFT code's and VASP's mean charges of an element differed by 0.01 e in the median, and by about 0.3 e at most, in perchlorates, where our DFT code's match a calculation with all the electrons."}, "notes": ["A Bader charge is not an oxidation state: in a salt it's usually smaller, and in an alloy it also counts how the atoms share the space.", "Our own script averages the atoms' charges, and gives any maximum of the density on a bond between two like atoms of a non-metal or metalloid to those atoms.", "Electrons between the atoms, as in an electride, count as an atom's unless the density has a maximum there."], "structure": {"cell": {"a": 3.643}, "sites": [["Lu", "1a", 0, 0, 0], ["Cd", "1b", 0.5, 0.5, 0.5]], "relaxed_in": "r²SCAN", "starting_structure": "a calculated one from the Materials Project"}, "values": {"mean_charges_e": {"Lu": 1.43, "Cd": -1.43}, "mean_basin_volumes_Å3": {"Lu": 17.7, "Cd": 30.6}}, "ground_state": {"method": "r²SCAN", "program": "our DFT code", "energy_above_hull_meV_per_atom": 0, "magnetic_order": "none"}, "run_times": {"this_property": ["Our DFT code, r²SCAN single point with Bader charges (2 atoms, 4,394 k-points): 8 s on 4 vCPUs (Intel Xeon)."]}}